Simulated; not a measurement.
{"formula": "La9Ru4In5", "space_group": "I4/mmm", "property": "electron–phonon coupling and superconductivity", "method": {"name": "An attempt at harmonic phonons and their coupling to the electrons by linear response in r²SCAN, without spin–orbit coupling", "program": "dft", "known_error": "In our tests, several metals that have been made had an imaginary phonon in PBEsol, and of the 48 that didn't, three had one in r²SCAN."}, "values": {"electron_phonon_coupling_lambda": null, "superconducting_temperature_K": null}, "structure": {"cell": {"a": 10.884, "c": 8.368}, "sites": [["La", "2a", 0, 0, 0], ["La", "16n", 0, 0.2788, 0.3011], ["Ru", "8i", 0.3484, 0, 0], ["In", "2b", 0, 0, 0.5], ["In", "8h", 0.2196, 0.2196, 0]], "relaxed_in": "r²SCAN", "starting_structure": "a calculated one from the Open Quantum Materials Database"}, "ground_state": {"method": "r²SCAN", "program": "dft", "energy_above_hull_meV_per_atom": 0, "magnetic_order": "none"}, "notes_on_the_results": {"notes": ["No value is given. In r²SCAN it has an imaginary harmonic phonon, of 2.1i meV at Γ. The crystal may distort, or be held by its atoms' own motion, or the functional may be wrong. A mode this small can also come from too few k-points. In that phonon, La has 81% of the atoms' mean square displacement and In 12%. That displacement is 87% along c and 13% in the plane of a and b. Of the mean square motion between La and its nearest neighbours (In and Ru), 1% is along the bonds and the rest across them."]}, "run_times": {"this_property": ["r²SCAN single point (18 atoms, 3×3×3 k-mesh): 13 s on 4 vCPUs (Intel Xeon).", "r²SCAN single point (18 atoms, 192 k-points): 13 s on 16 vCPUs (Intel Xeon).", "r²SCAN relaxation (18 atoms, 96 k-points, 3 steps): 14 s on 16 vCPUs (Intel Xeon).", "r²SCAN DFPT electron–phonon coupling with its ground state, Boltzmann resistivity and Eliashberg equations, completed despite an imaginary phonon (18 atoms, 4×4×4 k-mesh, 2×2×2 q-mesh, 10×10×10 fine k- and q-mesh): 20 min on 60 vCPUs (AMD EPYC).", "Together these used 20 vCPU-hours."]}}